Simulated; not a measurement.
{"formula": "CaO", "space_group": "Fm-3m", "property": "the elastic constants, and the bulk, shear and Young's moduli", "method": {"name": "small strains, starting from the crystal as relaxed in LDA", "program": "our DFT code", "run_in": "LDA", "as_run": ["Our DFT code strained the relaxed crystal, in LDA."], "in_general": "The cell is strained slightly along each independent direction, its atoms are relaxed, and the elastic constants are read from the stresses, in the ground state's own method and magnetic order. The moduli are Hill's means for a dense polycrystal at 0 K. They say how a perfect crystal gives at first, and nothing of when it yields or breaks. Our DFT code, VASP or ABINIT gives the forces and stresses, and our own scripts fit the constants to them. Outside our DFT code they also relax the atoms, and they correct VASP's stress for its cutoff."}, "notes": ["Our DFT code strained the relaxed crystal, in LDA."], "values": {"bulk_modulus_in_GPa": 129, "shear_modulus_in_GPa": 87, "Young's_modulus_in_GPa": 213}, "structure": {"cell": {"a": 4.708}, "sites": [["Ca", "4a", 0, 0, 0], ["O", "4b", 0.5, 0.5, 0.5]], "relaxed_in": "LDA", "starting_structure": "a measured one from the Crystallography Open Database"}, "notes_on_the_results": {"notes": ["Elastic constants in GPa (atoms relaxed under strains of about 1%): C₁₁ = 261, C₁₂ = 63.0, C₄₄ = 80.0.", "A polycrystal, by Hill's mean: bulk modulus 129 GPa, shear modulus 87.1 GPa, Young's modulus 213 GPa, Poisson's ratio 0.22."]}, "run_times": {"this_calculation": ["Our DFT code, LDA relaxation in a fixed cell for the elastic constants, 2 runs (2 atoms, 9×9×9 k-mesh, 1 step): 1 to 3 s each on 4 vCPUs (Intel Xeon)."]}}